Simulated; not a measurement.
{"material": "amorphous SiO₂/largely crystalline HfO₂ with an oxide layer of 75% Nb and 25% Th", "family": "dipole layers between amorphous silica and largely crystalline hafnia", "design": {"dopant": "Nb", "codopant": "Th", "share": 25}, "added_cations_1e14_per_cm2": {"Nb": 5.44, "Th": 1.81}, "method": "Learned potentials made this structure. NEP89 quenched the two films, and PET-MAD relaxed them, and then, with every mass set to 25 u, melted the middle of the stack at 5000 K, held it at 3200 K for 4.5 ps, cooled it to 1400 K in 9 ps and then to 100 K, and relaxed it. r²SCAN at 500 eV (PAW, Γ point, dipole correction) then relaxed it for up to 12 steps, towards 0.12 eV/Å. Atoms tagged 0 stayed where the potentials put them, and those tagged 2 moved as one body. The undoped stacks' and crystalline oxides' values were calculated beforehand in the DFT code, with the same PAW files. A threshold shift is the vacuum step of a blank, which is the same stack with a layer of HfO₂, less this stack's.", "check_against_measurements": "This method missed its check: for six elements, differences between mean shifts were 0.32 V off, where 0.25 was allowed and predicting no change gives 0.44. That supports a large change's direction, and not its size. The other quantities are unchecked. No measured shift was compared for Nb. No measured shift was compared for Th.", "limits": "There is no silicon channel, gate metal or fixed charge, and the layer was put at the interface by hand. The potentials have no explicit long-range electrostatics. PET-MAD's energies favour large dipoles more than r²SCAN's do, so it probably exaggerates differences between layers. The slab's free faces can set its gap. The melt's height is fixed by an assumed volume for each oxide, which the added thickness mostly repeats.", "note": "This is one small glass. Its step scatters from glass to glass by 0.6 to 1.2 V, depending on the layer, so only the mean of many is a prediction. A state's shares are as the DFT code divides it among the atoms, and another division would give other shares.", "zero_of_the_shifts": "The blank only adds HfO₂ to HfO₂, which should shift nothing, yet its vacuum step lies 0.26 ± 0.05 V from that of the stack with no layer, for an unknown cause. So the zero of these shifts is unsure by about that much, and those from the blank were mostly more negative than the measured ones. This layer's mean shift is negative from the blank and positive from the stack with no layer, so the calculation doesn't show which way it moves a threshold.", "threshold_shift_of_all_cells_V": {"mean": -0.131, "standard_error": 0.058, "cells": 126, "mean_from_the_stack_with_no_layer": 0.15}, "r2SCAN": {"vacuum_step_hafnia_less_silica_eV": -1.705, "slab_gap_eV": 3.705, "highest_filled_state_shares": {"O": 0.95, "Si": 0.0, "Hf": 0.04, "Nb": 0.01, "Th": 0.0}, "lowest_empty_state_shares": {"O": 0.33, "Si": 0.0, "Hf": 0.04, "Nb": 0.6, "Th": 0.03}, "threshold_shift_V": 0.428, "largest_force_left_eV_per_angstrom": 0.111, "dopants": {"Nb": {"effective_coordination_number": 4.75, "oxygen_bond_angstrom": 1.925, "share_of_its_oxygens_on_Si": 0.1, "share_of_its_oxygens_on_Hf": 0.76}, "Th": {"effective_coordination_number": 7.04, "oxygen_bond_angstrom": 2.366, "share_of_its_oxygens_on_Si": 0.13, "share_of_its_oxygens_on_Hf": 0.67}}, "Si_O_Si_bridges": 43, "oxygens_on_one_Si": 10, "O_O_bonds": 0}, "structure_from_the_learned_potentials": {"cell_angstrom": [10.5, 10.5, 30.0], "elements": "O O O O O O Si O Si Si Si O O O O O Si Si Si O O O O O O Si Si Si O O O Si O O O O Si O O O O Si O O O O Si Si O O Si Si O O Si O O O O O Si Si Si Si O O O Si O O O Si O O Hf O O Hf Hf Hf O O O Hf O O O O Hf O O O Hf O O Hf O O O O Hf O Hf O O Hf O O O O O O Hf Hf Hf O Hf Hf O O O Hf Hf O Hf O O O Hf O Hf O O O O O O O O Hf Hf O O Hf O O O O Nb O O Nb O Nb O Th O Nb O O O O O Nb Nb O Th O O O O", "tags": "010001100100101110101101100111011110100001101111011100001100000110101010222211121121122122122121222111221222211122111111122211121211212121222211111111111111111111111111111", "positions_angstrom": [[2.609, 7.785, 8.302], [9.429, 8.141, 15.225], [5.663, 5.964, 8.519], [4.306, 8.141, 6.354], [8.296, 1.01, 6.191], [6.128, 7.86, 11.598], [4.978, 3.91, 17.667], [8.242, 5.737, 7.514], [5.286, 4.387, 8.453], [5.574, 6.855, 12.744], [10.488, 8.053, 6.468], [6.395, 3.799, 7.444], [6.666, 6.745, 13.941], [2.153, 3.563, 5.734], [5.377, 3.806, 9.952], [1.325, 9.76, 9.415], [0.824, 5.876, 11.081], [8.825, 5.439, 6.028], [1.288, 8.176, 9.12], [3.838, 4.085, 7.791], [7.68, 1.054, 11.671], [1.252, 7.309, 10.484], [0.274, 1.742, 6.024], [9.946, 3.736, 12.645], [4.179, 7.44, 13.285], [6.728, 1.001, 6.521], [0.624, 3.317, 6.268], [6.07, 1.194, 11.9], [7.771, 7.084, 9.752], [9.427, 0.156, 13.429], [6.477, 1.127, 8.149], [5.91, 0.089, 9.249], [5.317, 5.376, 12.107], [7.074, 9.611, 9.787], [8.098, 2.313, 15.33], [6.797, 8.0, 7.538], [0.668, 3.411, 9.401], [1.538, 8.068, 5.95], [9.853, 0.628, 8.218], [2.889, 5.972, 6.279], [6.051, 10.086, 6.097], [8.912, 0.018, 11.892], [1.286, 1.911, 9.553], [4.785, 4.361, 5.374], [5.725, 2.748, 12.318], [1.442, 4.617, 10.2], [5.987, 4.088, 11.426], [0.372, 0.562, 9.499], [9.567, 6.902, 5.73], [9.658, 3.312, 10.024], [7.389, 8.328, 10.716], [9.172, 4.214, 11.283], [9.976, 4.324, 5.698], [4.895, 9.647, 8.419], [7.15, 6.618, 8.331], [6.222, 2.207, 5.537], [6.949, 7.431, 16.97], [10.061, 0.443, 10.878], [7.487, 4.775, 5.265], [0.604, 3.731, 7.823], [3.409, 4.463, 6.257], [5.507, 8.925, 7.1], [6.265, 3.812, 5.823], [0.184, 4.818, 13.669], [5.283, 0.843, 10.524], [0.049, 7.833, 8.12], [1.133, 4.198, 14.814], [2.859, 7.511, 6.719], [9.71, 5.722, 10.98], [9.984, 9.557, 6.119], [8.544, 8.925, 11.698], [9.77, 0.587, 6.612], [8.691, 3.664, 22.721], [1.698, 8.915, 22.728], [6.941, 10.329, 23.206], [3.441, 1.269, 24.735], [0.272, 5.003, 20.985], [5.352, 8.922, 20.48], [1.749, 3.568, 20.65], [5.193, 2.416, 24.309], [2.077, 9.843, 14.513], [10.12, 3.44, 17.153], [3.447, 8.96, 24.686], [5.642, 8.948, 17.146], [3.387, 2.25, 20.944], [1.694, 6.193, 22.918], [6.944, 6.52, 24.73], [1.753, 7.587, 19.298], [6.943, 5.079, 23.205], [1.694, 3.665, 22.724], [9.008, 7.555, 18.844], [5.196, 3.662, 22.722], [3.442, 10.328, 23.21], [7.999, 5.248, 16.728], [8.693, 8.913, 22.724], [8.079, 6.671, 15.269], [10.445, 6.52, 24.733], [5.192, 0.942, 22.921], [6.944, 1.27, 24.731], [3.41, 9.784, 21.04], [7.276, 6.418, 18.766], [6.871, 7.423, 20.497], [8.692, 2.417, 24.306], [3.444, 3.711, 24.68], [3.427, 4.82, 20.981], [1.695, 7.664, 24.31], [1.694, 0.943, 22.92], [10.443, 1.271, 24.733], [3.445, 6.518, 24.731], [5.652, 5.026, 18.708], [10.368, 7.676, 20.944], [6.848, 2.277, 20.516], [10.443, 10.33, 23.209], [3.444, 5.079, 23.204], [0.011, 6.313, 19.452], [2.243, 9.073, 17.044], [5.161, 3.749, 20.624], [3.256, 8.216, 14.803], [6.878, 4.75, 21.116], [8.779, 0.019, 19.242], [6.34, 0.66, 17.385], [5.194, 7.665, 24.306], [1.693, 2.416, 24.308], [10.442, 8.961, 24.684], [1.486, 9.044, 20.677], [4.354, 7.475, 16.408], [1.981, 2.756, 18.802], [8.693, 0.94, 22.918], [1.639, 3.965, 16.686], [5.192, 8.914, 22.722], [8.673, 8.848, 20.527], [7.028, 10.078, 21.124], [5.194, 6.191, 22.916], [1.734, 0.1, 19.305], [6.941, 8.962, 24.681], [6.102, 3.349, 16.644], [6.943, 3.713, 24.682], [6.734, 9.242, 18.87], [10.44, 3.712, 24.68], [10.443, 5.08, 23.206], [8.694, 7.665, 24.309], [8.694, 6.192, 22.918], [10.367, 10.139, 21.119], [8.502, 3.49, 20.571], [4.705, 2.787, 18.844], [10.324, 2.56, 20.414], [3.641, 0.791, 17.544], [5.686, 0.338, 13.178], [2.712, 0.592, 15.792], [4.42, 8.215, 18.754], [1.26, 5.582, 17.946], [7.011, 0.762, 19.14], [9.434, 5.568, 14.372], [8.258, 3.392, 16.782], [8.185, 2.395, 18.467], [5.891, 1.331, 15.133], [3.706, 1.831, 14.897], [3.399, 1.09, 19.379], [8.74, 5.038, 19.274], [7.582, 4.272, 11.358], [9.842, 0.178, 16.577], [1.456, 1.846, 16.42], [2.084, 6.866, 15.755], [2.662, 7.397, 17.505], [9.045, 9.926, 15.142], [5.135, 0.388, 19.751], [0.02, 1.362, 18.403], [1.142, 5.747, 12.676], [4.499, 9.84, 15.581], [3.617, 4.327, 16.936], [7.228, 9.801, 15.427]]}, "structure_after_r2SCAN": {"cell_angstrom": [10.5, 10.5, 30.0], "elements": "O O O O O O Si O Si Si Si O O O O O Si Si Si O O O O O O Si Si Si O O O Si O O O O Si O O O O Si O O O O Si Si O O Si Si O O Si O O O O O Si Si Si Si O O O Si O O O Si O O Hf O O Hf Hf Hf O O O Hf O O O O Hf O O O Hf O O Hf O O O O Hf O Hf O O Hf O O O O O O Hf Hf Hf O Hf Hf O O O Hf Hf O Hf O O O Hf O Hf O O O O O O O O Hf Hf O O Hf O O O O Nb O O Nb O Nb O Th O Nb O O O O O Nb Nb O Th O O O O", "tags": "010001100100101110101101100111011110100001101111011100001100000110101010222211121121122122122121222111221222211122111111122211121211212121222211111111111111111111111111111", "positions_angstrom": [[2.609, 7.785, 8.302], [9.225, 8.071, 15.24], [5.663, 5.964, 8.519], [4.306, 8.141, 6.354], [8.296, 1.01, 6.191], [6.014, 7.842, 11.567], [4.746, 3.821, 17.654], [8.242, 5.737, 7.514], [5.286, 4.387, 8.453], [5.427, 6.839, 12.698], [10.488, 8.053, 6.468], [6.395, 3.799, 7.444], [6.5, 6.714, 13.909], [2.153, 3.563, 5.734], [5.342, 3.774, 9.936], [1.304, 9.747, 9.437], [0.756, 5.861, 11.084], [8.825, 5.439, 6.028], [1.284, 8.164, 9.127], [3.838, 4.085, 7.791], [7.627, 1.054, 11.638], [1.23, 7.283, 10.487], [0.274, 1.742, 6.024], [9.851, 3.698, 12.588], [4.017, 7.396, 13.237], [6.728, 1.001, 6.521], [0.624, 3.317, 6.268], [6.023, 1.192, 11.878], [7.736, 7.082, 9.764], [9.278, 0.122, 13.46], [6.477, 1.127, 8.149], [5.897, 0.096, 9.245], [5.197, 5.354, 12.069], [7.04, 9.606, 9.8], [7.855, 2.218, 15.314], [6.797, 8.0, 7.538], [0.606, 3.398, 9.4], [1.538, 8.068, 5.95], [9.853, 0.628, 8.218], [2.889, 5.972, 6.279], [6.051, 10.086, 6.097], [8.829, -0.01, 11.9], [1.216, 1.903, 9.605], [4.785, 4.361, 5.374], [5.674, 2.739, 12.316], [1.37, 4.593, 10.222], [5.915, 4.078, 11.416], [0.332, 0.537, 9.526], [9.567, 6.902, 5.73], [9.569, 3.326, 9.962], [7.307, 8.311, 10.726], [9.088, 4.21, 11.235], [9.976, 4.324, 5.698], [4.895, 9.647, 8.419], [7.15, 6.618, 8.331], [6.222, 2.207, 5.537], [6.743, 7.335, 16.919], [9.999, 0.379, 10.89], [7.487, 4.775, 5.265], [0.604, 3.731, 7.823], [3.409, 4.463, 6.257], [5.507, 8.925, 7.1], [6.265, 3.812, 5.823], [0.05, 4.766, 13.642], [5.239, 0.855, 10.5], [0.049, 7.833, 8.12], [0.95, 4.106, 14.799], [2.859, 7.511, 6.719], [9.644, 5.719, 10.963], [9.984, 9.557, 6.119], [8.44, 8.899, 11.736], [9.77, 0.587, 6.612], [8.436, 3.553, 22.69], [1.443, 8.804, 22.697], [6.686, 10.217, 23.176], [3.186, 1.158, 24.704], [0.025, 4.914, 20.962], [5.096, 8.8, 20.44], [1.505, 3.48, 20.613], [4.938, 2.304, 24.278], [1.835, 9.703, 14.498], [9.884, 3.316, 17.139], [3.192, 8.849, 24.656], [5.42, 8.832, 17.088], [3.116, 2.137, 20.918], [1.439, 6.082, 22.888], [6.689, 6.408, 24.7], [1.501, 7.486, 19.267], [6.688, 4.967, 23.174], [1.439, 3.554, 22.693], [8.775, 7.476, 18.809], [4.941, 3.551, 22.691], [3.187, 10.216, 23.179], [7.802, 5.154, 16.677], [8.438, 8.802, 22.694], [7.906, 6.579, 15.224], [10.19, 6.408, 24.702], [4.937, 0.83, 22.89], [6.688, 1.159, 24.7], [3.159, 9.658, 21.011], [7.049, 6.348, 18.722], [6.644, 7.329, 20.46], [8.437, 2.305, 24.275], [3.189, 3.599, 24.65], [3.182, 4.728, 20.953], [1.44, 7.553, 24.28], [1.438, 0.831, 22.889], [10.188, 1.159, 24.702], [3.19, 6.406, 24.7], [5.427, 4.924, 18.692], [10.116, 7.572, 20.92], [6.588, 2.187, 20.497], [10.188, 10.218, 23.178], [3.188, 4.967, 23.174], [-0.227, 6.22, 19.425], [2.025, 8.933, 17.03], [4.921, 3.656, 20.598], [3.029, 8.081, 14.766], [6.63, 4.654, 21.091], [8.514, -0.075, 19.228], [6.084, 0.59, 17.371], [4.939, 7.554, 24.276], [1.438, 2.304, 24.278], [10.187, 8.85, 24.653], [1.238, 8.94, 20.644], [4.139, 7.366, 16.362], [1.728, 2.639, 18.772], [8.438, 0.828, 22.888], [1.417, 3.834, 16.677], [4.936, 8.802, 22.691], [8.423, 8.747, 20.499], [6.773, 9.972, 21.088], [4.939, 6.079, 22.885], [1.485, -0.012, 19.271], [6.686, 8.85, 24.65], [5.867, 3.256, 16.633], [6.688, 3.601, 24.652], [6.469, 9.14, 18.827], [10.185, 3.601, 24.649], [10.188, 4.969, 23.175], [8.439, 7.554, 24.279], [8.439, 6.081, 22.888], [10.124, 10.042, 21.085], [8.245, 3.406, 20.536], [4.45, 2.69, 18.82], [10.07, 2.482, 20.382], [3.407, 0.675, 17.505], [5.622, 0.308, 13.133], [2.471, 0.468, 15.751], [4.197, 8.067, 18.718], [1.045, 5.451, 17.954], [6.746, 0.669, 19.122], [9.279, 5.506, 14.322], [8.025, 3.298, 16.763], [7.938, 2.309, 18.464], [5.649, 1.242, 15.122], [3.457, 1.714, 14.855], [3.149, 0.988, 19.335], [8.494, 4.955, 19.241], [7.504, 4.3, 11.347], [9.611, 0.092, 16.577], [1.232, 1.728, 16.403], [1.874, 6.72, 15.734], [2.443, 7.26, 17.485], [8.824, 9.848, 15.135], [4.875, 0.271, 19.722], [-0.239, 1.257, 18.411], [1.03, 5.721, 12.692], [4.253, 9.743, 15.549], [3.387, 4.257, 16.937], [7.004, 9.729, 15.428]]}, "run_times": ["melt and quench of 2 cells with the learned potential PET-MAD, 64 runs (171 atoms): 2,318 to 5,538 s each on 4 vCPUs (AMD EPYC, Intel Xeon).", "r²SCAN relaxation, 128 runs (171 atoms): 137 to 704 s each on 16 vCPUs (AMD EPYC, Intel Xeon).", "HSE06 single point, 4 runs (171 atoms): 494 to 1,164 s each on 16 vCPUs (AMD EPYC, Intel Xeon)."]}